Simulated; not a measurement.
{"formula": "Al3TiN4", "space_group": "Pm-3m", "property": "core-level shift in X-ray photoemission", "of": {"line": "Al 2p", "reference": "aluminium, in space group 225"}, "method": {"name": "r²SCAN without spin–orbit coupling, with a core electron lifted to the Fermi level on one atom in a supercell of 64 atoms, and the valence electrons relaxed (ΔSCF). Our own script subtracts the reference crystal's result", "program": "VASP 6.6.1", "known_error": "Our only tests on magnets were ten lines of Fe, Co, Ni, NiO, Co₃Sn₂S₂, CuBi₂O₄ and VN (to which r²SCAN gives moments), of which divalent Cu's lay 1.5 eV below the measured one, and the others from 0.7 below to 0.4 above, while in ionic oxides without moments most lines were about 1 eV too high."}, "notes": ["A positive shift is a higher binding energy than the reference's. The initial-state part is from the level's depth in the ground state, and the screening part is positive where the hole is screened less well than in the reference. Satellites, vibrations and surfaces are left out.", "The level's depth is from the crystal's own cell, and the screening part from two runs of the supercell with the same settings, with the hole and without. There the hole's atom is a species of its own, and the others may have softer PAW files.", "The reference was calculated at its measured structure."], "caution": "The crystal's structure or ground state is in some doubt; see the notes after the results.", "values": {"binding_energy_from_the_fermi_level_eV": 75.62, "binding_energy_shift_eV": 2.92, "initial_state_part_eV": 1.77, "screening_part_eV": 1.15, "counted_from": "the Fermi level", "reference_counted_from": "the Fermi level"}, "structure": {"cell": {"a": 4.109}, "sites": [["Al", "3c", 0, 0.5, 0.5], ["Ti", "1a", 0, 0, 0], ["N", "1b", 0.5, 0.5, 0.5], ["N", "3d", 0.5, 0, 0]], "relaxed_in": "r²SCAN", "starting_structure": "an ordered model of a disordered alloy, made by putting other elements into a structure from the Materials Project or the Crystallography Open Database and relaxing it with the learned potential PET-OMat"}, "ground_state": {"method": "r²SCAN", "program": "our DFT code", "energy_above_hull_meV_per_atom": 293, "magnetic_order": "ferromagnetic", "kind_of_order_is_decided_in_this_method": false}, "notes_on_the_results": {"notes": ["The spins were started in the crystal's ferromagnetic order. The reference, aluminium, is calculated with no moments allowed, so any shift includes what the moments themselves do.", "The remaining notes are on the crystal's structure and ground state.", "The magnetic order is undecided, since the lowest states are too close to rank with confidence. DFT often gives a metal weak moments that the real one lacks, so this one's may not be real."]}, "run_times": {"this_property": ["VASP, r²SCAN ground state with its core levels, 2 runs: 12 s (1 atom, 23×23×23 k-mesh) and 35 s (8 atoms, 1,372 k-points, spin-polarised) on 16 vCPUs.", "VASP, r²SCAN ΔSCF core-level binding energy from a ground state and a core-hole run, 2 runs: 77 s (27 atoms, 4×4×4 k-mesh) and 18 min (64 atoms, 54 k-points, spin-polarised) on 16 vCPUs (AMD EPYC).", "Together these used 5.4 vCPU-hours.", "Its runs, timed or not, include those on its reference."]}}